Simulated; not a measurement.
{"formula": "Ti3MoN4", "space_group": "Pm-3m", "property": "core-level shift in X-ray photoemission", "of": {"line": "Ti 2p", "reference": "titanium, in space group 194"}, "method": {"name": "r²SCAN without spin–orbit coupling, with a core electron lifted to the Fermi level on one atom in a supercell of 64 atoms, and the valence electrons relaxed (ΔSCF). Our own script subtracts the reference crystal's result", "program": "VASP 6.6.1", "known_error": "In our tests on 43 lines of metals it missed the measured shifts by 0.3 eV on average, and Pd's and Pt's in intermetallics were about 0.6 too high."}, "notes": ["A positive shift is a higher binding energy than the reference's. The initial-state part is from the level's depth in the ground state, and the screening part is positive where the hole is screened less well than in the reference. Satellites, vibrations and surfaces are left out.", "The level's depth is from the crystal's own cell, and the screening part from two runs of the supercell with the same settings, with the hole and without. There the hole's atom is a species of its own, and the others may have softer PAW files.", "The reference was calculated at its measured structure."], "values": {"binding_energy_from_the_fermi_level_eV": 454.77, "binding_energy_shift_eV": 0.97, "initial_state_part_eV": 1.12, "screening_part_eV": -0.15, "counted_from": "the Fermi level", "reference_counted_from": "the Fermi level"}, "structure": {"cell": {"a": 4.254}, "sites": [["Ti", "3c", 0, 0.5, 0.5], ["Mo", "1a", 0, 0, 0], ["N", "1b", 0.5, 0.5, 0.5], ["N", "3d", 0.5, 0, 0]], "relaxed_in": "r²SCAN", "starting_structure": "an ordered model of a disordered alloy, made by putting other elements into a structure from the Materials Project or the Crystallography Open Database and relaxing it with the learned potential PET-OMat"}, "ground_state": {"method": "r²SCAN", "program": "our DFT code", "energy_above_hull_meV_per_atom": 95, "magnetic_order": "none"}, "run_times": {"this_property": ["VASP, r²SCAN ground state with its core levels, 2 runs: 37 s (2 atoms, 6,776 k-points) and 45 s (8 atoms, 1,024 k-points) on 16 vCPUs (AMD EPYC).", "VASP, r²SCAN ΔSCF core-level binding energy from a ground state and a core-hole run, 2 runs: 8.3 min (36 atoms, 4×4×4 k-mesh) and 13 min (64 atoms, 54 k-points) on 16 vCPUs (AMD EPYC).", "Together these used 6.0 vCPU-hours.", "Its runs, timed or not, include those on its reference."]}}